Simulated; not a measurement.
{"formula": "K3MgCd2Cl9", "space_group": "P-3m1", "property": "band gap", "method": {"name": "HSE06, without phonons or spin–orbit coupling, but for the values that name the coupling", "program": "dft"}, "structure": {"cell": {"a": 7.189, "c": 8.81}, "sites": [["K", "1a", 0, 0, 0], ["K", "2d", "1/3", "2/3", 0.3309], ["Mg", "1b", 0, 0, 0.5], ["Cd", "2d", "1/3", "2/3", 0.8263], ["Cl", "3e", 0.5, 0, 0], ["Cl", "6i", 0.1624, 0.8376, 0.6612]], "relaxed_in": "r²SCAN+rVV10", "starting_structure": "a calculated one from the Alexandria database"}, "values": {"band_gap_eV": 4.19, "gap_type": "indirect", "valence_top_at": "A", "conduction_bottom_at": "Γ", "least_direct_gap_eV": 4.23, "least_direct_gap_at": "Γ", "band_gap_with_spin_orbit_eV": 4.16}, "ground_state": {"method": "r²SCAN+rVV10", "program": "dft", "energy_above_hull_meV_per_atom": 54, "band_gap_eV": 3.46, "magnetic_order": "none"}, "notes_on_the_results": {"notes": ["The gap with spin–orbit coupling is HSE06's, less the 0.03 eV that the coupling takes from the gap in r²SCAN on this structure."], "on_the_method": {"known_error": "In our tests on ten ionic halides to which it gave 4 to 6 eV, HSE06 was 1.1 to 2.6 eV narrower than the measured band gap."}}, "run_times": {"this_property": ["HSE06 single point with band energies (15 atoms, 18 k-points, bands at 2 k-points): 27 s on 16 vCPUs (AMD EPYC).", "r²SCAN single point, 2 runs (15 atoms): 12 s (36 k-points) and 33 s (135 k-points) on 4 vCPUs (Intel Xeon).", "r²SCAN single point with band energies, 2 runs (15 atoms, 36 k-points): 22 s (bands at 10 k-points) and 23 s (bands at 25 k-points) on 4 vCPUs (Intel Xeon).", "r²SCAN+SOC single point with band energies (15 atoms, 36 k-points, with a search for the band edges over many further k-points): 19 s on 16 vCPUs (Intel Xeon).", "Together these used 18 vCPU-minutes.", "Of these, the runs added for a study of the band edges with spin–orbit coupling (methods run: r²SCAN, r²SCAN+SOC) used 11 vCPU-minutes.", "A calculation may also rest on runs that weren't added for it."]}}